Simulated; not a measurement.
{"material": "amorphous Hf₃₁Al₂₈Ta₂₁Si₂₀ oxide", "family": "amorphous high-κ oxides", "design": {"base": "Hf", "second": "Si", "second_percent": 20, "third": "Al", "third_percent": 28, "fourth": "Ta", "fourth_percent": 21, "nitrogen": 0}, "nominal_atomic_percent": {"Al": 9.44, "Hf": 10.46, "O": 66.27, "Si": 6.75, "Ta": 7.08}, "method": "One cell of this glass, which learned potentials quenched from the melt and DFT then relaxed. One cell's values scatter about the glass's. Springs kept the hot anions from pairing. So fast a quench leaves more disorder than a real glass has, and the composition may really crystallise or unmix. VASP then calculated the cells in r²SCAN+rVV10 at one k-point, without spin. A cell counts as relaxed if no force is over 0.15 eV/Å. A learned potential proposes how the ions follow a strain or a field, and directions in which it slides are pinned. That can leave one cell's modulus a fifth too high. The moduli are Voigt's averages, an upper bound. Neighbours are counted within 1.32 times the cation's usual distance to its three nearest anions, and their means are over the cations. The mean bond length averages each kind of bond's median. The formation energy is from the elements' crystals and molecules, whose runs had their own cutoff and k-meshes, with no correction. The electrons' responses are plain r²SCAN's. The spectrum is of independent electrons on a finer mesh, with the empty bands raised by HSE06's shift. Tauc's line is fitted where α is 30,000 to 200,000 per cm, and no gap is given where it ends well below the cells' lowest transitions. The index is at 633 nm, from ε∞ in a finite field, with that spectrum's dispersion.", "check_against_measurements": {"summary": "Against measurements on dense films and bulk glasses of oxides and oxynitrides, this method's mean error, and its root-mean-square error in a change, were: density 1% low and 5% (45 cases); Young's modulus 18% low and 21% (29 cases); index 1% high and 3% (34 cases); dielectric constant κ 3% low and 37% (76 cases); Tauc gap 13% low and 23% (31 cases, and 1 with no value). Over amorphous materials of all sorts, they were 1% high and 2% for 50 bond lengths, and 1% high and 13% for 53 coordination numbers. No formation energy or thermal conductivity was compared.", "properties": {"density": {"bar": "met", "least_change_taken_as_resolved": "12%"}, "Young's modulus": {"bar": "missed, with an error in a change of 21% (23% among films), against a bar of 11% and 64% for predicting no change", "least_change_taken_as_resolved": "26%"}, "refractive index": {"bar": "missed, with an error in a change of 4.1% among films, against a bar of 3.5% and 19% for predicting no change", "least_change_taken_as_resolved": "7%"}, "dielectric constant κ": {"bar": "missed, with an error in a change of 37% (45% among films), against a bar of 15% and 90% for predicting no change", "least_change_taken_as_resolved": "57%"}, "Tauc gap": {"bar": "missed, with an error in a change of 23%, against a bar of 9% and 39% for predicting no change", "least_change_taken_as_resolved": "26%"}, "mean bond length": {"bar": "missed, with an error in a change of 2.7% among films, against a bar of 2% and 22% for predicting no change", "least_change_taken_as_resolved": "4%"}, "mean coordination number": {"bar": "missed, with an error in a change of 13% (15% among films), against a bar of 10% and 69% for predicting no change", "least_change_taken_as_resolved": "17%"}}}, "atoms_in_the_cell": {"Al": 9, "Hf": 11, "O": 65, "Si": 6, "Ta": 7}, "density_g_per_cm3": 6.29, "youngs_modulus_gpa": 121.811, "mean_coordination": 5.424, "mean_bond_length_angstrom": 1.948, "formation_energy_ev_per_atom": -3.296, "static_dielectric_constant": 12.937, "refractive_index": 1.879, "tauc_gap_ev": 5.508, "bulk_modulus_gpa": 96.634, "shear_modulus_gpa": 47.217, "electronic_dielectric_constant": 3.441, "hse06_gap_between_levels_at_gamma_ev": 5.686, "failures": [], "structure_from_the_learned_potential": {"cubic_cell_side_angstrom": 10.747, "positions_angstrom": {"Al": [[6.462, 9.952, 0.193], [9.517, 6.987, 6.513], [6.879, 1.677, 8.694], [3.728, 6.16, 1.266], [4.066, 9.348, 4.675], [5.058, 7.922, 9.402], [3.754, 6.777, 3.802], [8.604, 4.858, 7.943], [10.237, 3.909, 6.075]], "Hf": [[10.186, 2.002, 0.56], [3.362, 9.563, 1.305], [6.083, 4.33, 3.341], [0.332, 9.11, 0.757], [8.844, 10.483, 2.623], [5.898, 0.775, 3.601], [5.707, 2.068, 0.558], [2.178, 3.253, 4.665], [5.858, 4.97, 9.63], [0.595, 8.579, 3.928], [2.572, 1.377, 10.011]], "O": [[8.493, 1.27, 8.405], [4.051, 0.723, 0.591], [0.607, 6.79, 2.894], [2.571, 5.46, 4.121], [9.065, 6.653, 8.205], [10.579, 0.957, 6.876], [5.991, 2.672, 4.848], [7.309, 9.276, 3.446], [3.832, 3.207, 0.332], [3.606, 7.635, 2.195], [5.808, 1.575, 7.284], [10.169, 4.036, 0.85], [1.378, 1.486, 4.863], [8.107, 4.923, 9.728], [6.515, 6.882, 9.207], [5.678, 9.281, 8.245], [2.358, 3.019, 8.737], [2.707, 6.33, 6.638], [7.727, 8.846, 10.552], [3.454, 7.855, 8.634], [6.025, 2.966, 9.52], [9.84, 1.7, 2.597], [8.138, 3.729, 2.924], [10.16, 7.814, 10.333], [4.525, 4.704, 8.033], [4.636, 5.504, 2.683], [3.085, 2.907, 2.939], [9.483, 2.75, 5.083], [5.098, 7.798, 4.588], [1.069, 8.075, 8.278], [4.472, 6.198, 10.471], [7.237, 6.155, 3.402], [8.371, 6.34, 0.997], [1.59, 9.484, 2.403], [8.185, 2.482, 0.401], [9.784, 3.405, 7.781], [2.221, 4.998, 1.568], [6.758, 0.226, 1.661], [1.191, 4.103, 6.352], [0.178, 1.603, 9.426], [3.446, 0.486, 8.415], [5.588, 2.436, 2.529], [6.335, 4.319, 0.943], [9.863, 8.769, 2.444], [4.998, 8.94, 0.141], [9.787, 10.71, 0.78], [5.591, 5.103, 5.216], [2.644, 8.111, 4.529], [1.795, 10.393, 10.743], [1.92, 5.716, 9.124], [9.233, 5.285, 6.212], [3.588, 3.38, 6.164], [6.292, 0.578, 9.908], [1.243, 9.765, 5.738], [7.861, 1.161, 3.892], [6.997, 4.234, 7.501], [5.263, 10.613, 5.342], [4.265, 10.201, 3.086], [1.507, 2.376, 0.869], [3.604, 9.318, 6.443], [0.282, 7.486, 5.769], [10.127, 10.412, 4.367], [0.583, 4.098, 3.587], [2.046, 7.826, 0.152], [8.165, 7.805, 5.754]], "Si": [[2.08, 7.333, 9.362], [9.962, 1.773, 8.121], [2.673, 3.345, 1.461], [1.336, 5.406, 3.042], [0.403, 0.369, 5.484], [8.876, 2.452, 3.67]], "Ta": [[8.427, 7.2, 10.053], [4.82, 10.604, 7.346], [5.523, 3.673, 6.402], [2.1, 8.051, 6.658], [2.59, 4.531, 7.745], [6.995, 7.685, 4.335], [8.365, 4.415, 0.947]]}}, "structure_relaxed_by_dft": {"cubic_cell_side_angstrom": 10.732, "positions_angstrom": {"Al": [[6.445, 9.944, 0.184], [9.505, 6.983, 6.501], [6.877, 1.685, 8.673], [3.675, 6.195, 1.249], [4.069, 9.331, 4.677], [5.03, 7.897, 9.399], [3.751, 6.765, 3.799], [8.598, 4.853, 7.939], [10.223, 3.899, 6.072]], "Hf": [[10.188, 1.997, 0.579], [3.354, 9.574, 1.324], [6.058, 4.329, 3.309], [0.321, 9.067, 0.78], [8.83, 10.462, 2.625], [5.886, 0.792, 3.606], [5.685, 2.064, 0.55], [2.183, 3.26, 4.647], [5.83, 4.964, 9.651], [0.598, 8.571, 3.94], [2.518, 1.329, 9.959]], "O": [[8.48, 1.246, 8.37], [4.01, 0.755, 0.575], [0.617, 6.798, 2.876], [2.562, 5.449, 4.108], [9.046, 6.649, 8.191], [10.592, 0.961, 6.871], [5.974, 2.672, 4.827], [7.28, 9.267, 3.422], [3.882, 3.282, 0.33], [3.606, 7.655, 2.206], [5.791, 1.597, 7.274], [10.181, 4.037, 0.883], [1.397, 1.486, 4.848], [8.098, 4.917, 9.719], [6.497, 6.864, 9.198], [5.673, 9.24, 8.24], [2.35, 2.993, 8.728], [2.726, 6.299, 6.625], [7.714, 8.843, 10.546], [3.422, 7.845, 8.62], [6.052, 2.975, 9.511], [9.827, 1.702, 2.599], [8.114, 3.712, 2.926], [10.152, 7.787, 10.312], [4.527, 4.677, 8.032], [4.607, 5.505, 2.653], [3.084, 2.914, 2.922], [9.463, 2.734, 5.097], [5.089, 7.786, 4.585], [1.042, 8.038, 8.264], [4.449, 6.229, 10.45], [7.223, 6.144, 3.356], [8.359, 6.338, 0.994], [1.59, 9.463, 2.405], [8.206, 2.485, 0.379], [9.779, 3.399, 7.787], [2.202, 5.0, 1.557], [6.726, 0.242, 1.643], [1.19, 4.091, 6.344], [0.182, 1.575, 9.42], [3.426, 0.456, 8.387], [5.579, 2.437, 2.513], [6.339, 4.324, 0.962], [9.836, 8.743, 2.466], [4.974, 8.946, 0.137], [9.784, 10.687, 0.796], [5.59, 5.116, 5.196], [2.645, 8.093, 4.536], [1.777, 10.338, 10.72], [1.898, 5.68, 9.11], [9.228, 5.279, 6.21], [3.582, 3.386, 6.146], [6.266, 0.577, 9.869], [1.259, 9.748, 5.733], [7.85, 1.15, 3.89], [7.006, 4.228, 7.476], [5.273, 10.596, 5.347], [4.248, 10.21, 3.099], [1.53, 2.377, 0.847], [3.616, 9.299, 6.44], [0.291, 7.466, 5.762], [10.124, 10.406, 4.362], [0.564, 4.097, 3.598], [2.042, 7.772, 0.173], [8.156, 7.791, 5.73]], "Si": [[2.05, 7.299, 9.356], [9.952, 1.764, 8.112], [2.696, 3.357, 1.432], [1.32, 5.399, 3.028], [0.419, 0.371, 5.475], [8.86, 2.446, 3.678]], "Ta": [[8.406, 7.191, 10.033], [4.832, 10.582, 7.344], [5.524, 3.678, 6.391], [2.116, 8.026, 6.666], [2.588, 4.507, 7.729], [6.983, 7.664, 4.31], [8.37, 4.409, 0.953]]}}, "run_times": ["melt and quench on the learned potential PET-MAD-S 1.6 (with VASP's single points, to correct its pressure), 6 runs (98 to 103 atoms): 5,351 to 8,874 s each on 4 vCPUs (AMD EPYC).", "r²SCAN+rVV10 relaxation in VASP, 6 runs (98 to 103 atoms): 341 to 1,074 s each on 16 vCPUs (AMD EPYC, Intel Xeon).", "r²SCAN response to a field in VASP, 4 runs (98 atoms): 947 to 2,157 s each on 16 vCPUs (AMD EPYC, Intel Xeon).", "r²SCAN+rVV10 force constants in VASP, 4 runs (98 atoms): 377 to 840 s each on 16 vCPUs (AMD EPYC, Intel Xeon).", "r²SCAN+rVV10 elastic constants in VASP, 6 runs (98 to 103 atoms): 811 to 1,548 s each on 16 vCPUs (AMD EPYC, Intel Xeon).", "HSE06 levels in VASP, 4 runs (98 atoms): 159 to 214 s each on 16 vCPUs (AMD EPYC, Intel Xeon).", "r²SCAN optical spectrum in VASP, 4 runs (98 atoms): 332 to 738 s each on 16 vCPUs (AMD EPYC, Intel Xeon).", "r²SCAN response to a field in VASP (again, by damped steps, as the Born charges had missed their sum rule) (98 atoms): 1,974 s on 16 vCPUs (AMD EPYC)."]}